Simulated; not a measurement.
{"formula": "ZrFeNi", "space_group": "Imma", "property": "magnetocrystalline anisotropy and orbital moments", "method": {"name": "r²SCAN with spin–orbit coupling, in the projected form, by second variation, summed by tetrahedra, without the spins' canting", "program": "dft", "known_error": "On 20 ferromagnetic metals in our tests, given their measured structures and orders, it had the measured easy direction for 16 and the anisotropy constant within a factor of two for 10, but another order can reverse its sign. r²SCAN has no unique form for spins that can tilt. On 60 random magnets with small cells, in the DFT code but with smearing, older PAW data and coarser k-meshes, the spin–orbit part in its multicollinear form, which we trust less, differed from the projected form's by a median of 21%, and had the other sign for 6."}, "notes": ["The anisotropy is for 0 K, and includes the dipolar energy. We haven't tested the orbital moments against measurements.", "The remaining notes are on the crystal's structure and ground state.", "r²SCAN puts the magnetic metals Cr, Fe and Co too low in energy beside many of their compounds, so one that has been made can seem unstable, most of all where that element is among its competing phases.", "r²SCAN can give a metal moments that are too large, or that the real one lacks, and can choose the wrong order."], "caution": "The crystal's structure or ground state is in some doubt; see the notes after the results.", "structure": {"cell": {"a": 4.886, "b": 5.003, "c": 7.05}, "sites": [["Zr", "4e", 0, 0.25, 0.622], ["Fe", "4c", 0.25, 0.25, 0.25], ["Ni", "4a", 0, 0, 0]], "relaxed_in": "r²SCAN", "starting_structure": "a calculated one from the Alexandria database"}, "values": {"anisotropy_constant_MJ_per_m3": 0.58, "anisotropy_energy_meV_per_magnetic_atom": 0.15, "easy_axis": "[0 1 −0.28]", "hard_axis": "a", "direction_is_clear_of_the_k_point_error": true, "orbital_moments_μB": {"spins along [0 1 −0.28]": {"Zr": -0.005, "Fe": 0.051, "Ni": 0.035}, "spins along [0 0.56 1]": {"Zr": -0.005, "Fe": 0.053, "Ni": 0.037}}}, "ground_state": {"method": "r²SCAN", "program": "dft", "energy_above_hull_meV_per_atom": 79, "magnetic_order": "antiferromagnetic"}, "notes_on_the_results": {"notes": ["In the calculated order, spins are parallel out to 2.44 Å, and opposed in half of the Fe–Fe pairs at 4.32 Å and in none at 4.89 Å. The real crystal's pattern can be another.", "Spin–orbit coupling is added to the collinear state by second variation. In r²SCAN the spin moments within atomic spheres are Zr ±0.17; Fe ±2.57; Ni ±0.51 and 0.00 μB. The magnetic atoms are taken to be those of Fe.", "The easiest direction is [0 1 −0.28]. Spins along [0 0.56 1] cost 0.155 meV per magnetic atom more, and along a, the hardest, 0.421. The barrier between the first two is K = 0.58 MJ/m³, to within about 0.01 from the k-points and how they are summed. The order has less symmetry than the crystal, and this is for the domain whose spins are reversed by the shortest step along [1 1 −1] and kept by that along [111].", "In meV per magnetic atom, the energy along [0 0.56 1] less that along [0 1 −0.28] is made of +0.207 from spin–orbit coupling in second variation with smearing, −0.007 from removing the smearing and −0.045 from the dipolar fields between the atoms (without a sample's shape). Half the change in each element's spin–orbit energy is Zr +0.103, Fe +0.001, Ni +0.096. That splits what two elements cause together equally between them, and would add up to the first part if second order were exact.", "Orbital moments are means over a site's atoms, projected on orthogonalised (Löwdin) atomic orbitals, in second variation, and positive where parallel to the atom's spin.", "The dipolar part is summed over the spin density of the run without spin–orbit coupling. It leaves out each atom's field on itself, taking an atom to be all the points that lie nearest to it.", "In its projected form, r²SCAN sees the spin density only along the direction that is being tested, so a tilt of the spins away from that direction has no exchange field. Symmetry lets the spins cant when they lie along some of these directions. The projected form leaves out the energy of that canting, which can exceed the whole anisotropy, and reverse its sign.", "The finest k-mesh has 2,048 points. The directions' energies are summed on it by tetrahedra, which have no smearing but converge more slowly with the k-mesh. The density, the spin and orbital moments and the elements' shares have a Gaussian smearing of 0.1 eV. The PAW data and the cutoff, of 561 eV, are the defaults of the DFT code.", "The remaining notes are on the crystal's structure and ground state.", "In its magnetic order, a distortion strains the crystal by up to 0.3%, which is averaged out in the structure that is given."]}, "run_times": {"this_property": ["r²SCAN single point (12 atoms, 256 k-points, spin-polarised): 92 s on 8 vCPUs (Intel Xeon).", "NumPy and SciPy, dipolar sum over the spin density: 9 s on 8 vCPUs (Intel Xeon).", "r²SCAN single point with force-theorem magnetic anisotropy, continued from the converged state (12 atoms, 256 k-points, 2,048-point k-mesh for the non-self-consistent bands, spin-polarised): 14 min on 8 vCPUs (Intel Xeon).", "Together these used 2.0 vCPU-hours."]}}